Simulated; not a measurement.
{"formula": "EuMnI4", "space_group": "P2/m", "property": "Bader charges", "method": {"name": "r²SCAN+U+rVV10 (U = 1.7 eV on Mn), with Bader's analysis of the density", "program": "our DFT code", "known_error": "In our tests on over 100 crystals, our DFT code's and VASP's mean charges of an element differed by 0.01 e in the median, and by about 0.3 e at most, in perchlorates, where our DFT code's match a calculation with all the electrons."}, "notes": ["A Bader charge is not an oxidation state: in a salt it's usually smaller, and in an alloy it also counts how the atoms share the space.", "Our own script averages the atoms' charges, and gives any maximum of the density on a bond between two like atoms of a non-metal or metalloid to those atoms.", "The values leave out spin–orbit coupling.", "The remaining notes are on the crystal's structure and ground state.", "r²SCAN can make the volume of a compound of divalent Eu 5% too small.", "r²SCAN puts europium's filled 4f states too high, so the real gap may be much wider than r²SCAN's.", "With spin–orbit coupling a gap in r²SCAN+U+rVV10 is usually too narrow, so it needn't be nearer the real one than the gap without.", "r²SCAN+U+rVV10 can choose the wrong magnetic order, or give one to a crystal that really has none."], "caution": "The crystal's structure or ground state is in some doubt; see the notes after the results.", "structure": {"cell": {"a": 6.918, "b": 4.338, "c": 7.695, "beta": 89.35}, "sites": [["Eu", "1a", 0, 0, 0], ["Mn", "1f", 0, 0.5, 0.5], ["I", "2m", 0.2418, 0, 0.6428], ["I", "2n", 0.2625, 0.5, 0.1917]], "relaxed_in": "r²SCAN+U+rVV10 (U = 1.7 eV on Mn)", "starting_structure": "a calculated one, made by putting other elements into a structure from the Materials Project or the Crystallography Open Database and relaxing it with the learned potential PET-OMat"}, "values": {"mean_charges_e": {"Eu": 1.46, "Mn": 1.22, "I": -0.67}, "mean_basin_volumes_Å3": {"Eu": 21.6, "Mn": 14.2, "I": 48.5}}, "ground_state": {"method": "r²SCAN+U+rVV10", "program": "our DFT code", "energy_above_hull_meV_per_atom": 33, "magnetic_order": "antiferromagnetic", "kind_of_order_is_decided_in_this_method": false}, "notes_on_the_results": {"notes": ["The remaining notes are on the crystal's structure and ground state.", "The magnetic order is undecided, since the lowest states are too close to rank with confidence."]}, "run_times": {"this_property": ["Our DFT code, r²SCAN+U+rVV10 single point with Bader charges (12 atoms, 98 k-points, spin-polarised): 32 s on 16 vCPUs (AMD EPYC)."]}}